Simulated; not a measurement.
{"formula": "Bi1.867B0.133Te3", "space_group": "R-3m", "property": "random alloy", "of": {"alloy": "(Bi1-xBx)2Te3", "x": 0.067}, "method": {"name": "r²SCAN+rVV10 on a special quasirandom cell of 75 atoms, at 0 K and without the entropy of mixing; the gap is HSE06's without spin–orbit coupling, self-consistent on one k-point, plus what a dense mesh adds in the end members, and with degenerate band edges averaged", "program": "The DFT code, and icet 4.0 for the arrangement", "known_error": "In our tests on 56 compounds of Tl, Pb or Bi, HSE06 without spin–orbit coupling missed the measured gap by 0.5 eV on average, and was usually too wide."}, "notes": ["A point with no name holds a band edge of an end member, and in the alloy may lie on a valley's slope.", "In our tests two codes' mixing energies differed by up to 1.3 meV per atom, which here would be 0.05 eV in the interaction parameter.", "The cell holds only 2 B atoms, so it is a rough stand-in for a random alloy.", "The distances are means over each shared site's 6 nearest atoms in the structure that is given, and leave out any bond that the cell has formed since.", "Coordinates of k are in the reciprocal axes of the conventional cell."], "caution": "Some of these results are doubtful; see the notes after them.", "values": {"band_gap_eV": 1.08, "band_gap_with_spin_orbit_eV": null, "gap_type": "direct", "valence_top_at": "Γ", "conduction_bottom_at": "Γ", "gaps_to_the_conduction_edge_at_other_points_eV": {"near k = (0, 0.09, 0.27)": 1.28, "near k = (0.13, 0, 1.33)": 1.36}, "bowing_at_this_x_eV": null, "end_members_gaps_in_this_structure_eV": {"Bi2Te3": 0.86}, "mixing_energy_meV_per_atom": -4.9, "interaction_parameter_eV_per_shared_site": -0.195, "formation_energy_eV_per_atom": -0.207, "density_g_per_cm3": 7.39, "volume_Å3_per_atom": 34.8, "volume_above_vegards_law_percent": 2.4, "mean_lengths_of_the_given_structures_bonds_Å": {"Bi–Te": 3.16, "B–Te": 3.21}}, "structure": {"cell": {"a": 4.361, "c": 31.693}, "sites": [[{"Bi": 0.933, "B": 0.067}, "6c", 0, 0, 0.4003], ["Te", "3a", 0, 0, 0], ["Te", "6c", 0, 0, 0.2149]], "relaxed_in": "r²SCAN+rVV10", "starting_structure": "one between the relaxed Bi2Te3 and B2Te3, both begun in the structure of Bi2Te3, which is a measured one from the Crystallography Open Database"}, "ground_state": {"method": "r²SCAN+rVV10", "program": "dft", "energy_above_hull_meV_per_atom": 43}, "notes_on_the_results": {"notes": ["The cell didn't keep the structure that is given, since its atoms moved up to 1.2 Å from their sites, so its values are those of a distorted form.", "The gap with spin–orbit coupling has no value, since the coupling may have inverted r²SCAN+rVV10's bands, whose gap is 0.90 eV without it. Taken as it stands, the coupling's change of −0.83 eV would give 0.25 eV.", "The bowing has no value, since the end members' structures differ too much.", "B2Te3 keeps this space group, but differs much from Bi2Te3 in its atoms' places or its cell's shape, and the mixing energy and Vegard's law are taken from that form.", "By a learned potential, B2Te3 would distort in this structure and gain 306 meV per atom. Its energy and volume leave that out, while the alloy's cell was free to distort, so the mixing energy may be too low, and the departure from Vegard's law may be the distortion's.", "Among measured and predicted phases the hull is of another form of Bi2Te3 (R-3m), Te and B, and lies 48 meV per atom below those end members.", "The structure is the supercell's average, in Bi2Te3's symmetry, and the atoms lie up to 1.24 Å from its sites. A learned potential took the relaxation's first steps, and DFT finished it.", "The formation energy is relative to rhombohedral Bi, α-rhombohedral B and trigonal Te."]}, "run_times": {"this_property": ["r²SCAN+rVV10 single point, 3 runs (5 atoms): from 4 s (100 k-points) to 9 s (64 k-points, spin-polarised) on 4 vCPUs, summing to 18 s.", "r²SCAN+rVV10 relaxation, 4 runs (5 atoms): from 3 s (64 k-points, 2 steps) to 19 s (338 k-points, 6 steps) on 4 vCPUs, summing to 34 s.", "r²SCAN+rVV10 single point with band energies, 2 runs (5 atoms, 144 k-points): 6 s (bands at 23 k-points) and 8 s (bands at 94 k-points) on 4 vCPUs (AMD EPYC).", "r²SCAN+rVV10+SOC single point with band energies (5 atoms, 100 k-points, bands at 6 k-points): 7 s on 4 vCPUs (AMD EPYC).", "r²SCAN+rVV10+SOC single point with band energies (5 atoms, 100 k-points, with a search for the band edges over many further k-points): 13 s on 16 vCPUs (AMD EPYC).", "The learned potential PET-MAD, first guess at the structure, which DFT may not use (5 atoms): 9 s on 4 vCPUs (Intel Xeon).", "r²SCAN+rVV10 single point, 9 runs: from 4 s (5 atoms, 432 k-points, light settings) to 13 s (10 atoms, 196 k-points, spin-polarised, light settings) on 4 vCPUs (Intel Xeon), summing to 78 s.", "r²SCAN+rVV10 single point, 2 runs (10 atoms, 196 k-points, spin-polarised, light settings): 7 to 9 s each on 16 vCPUs (Intel Xeon).", "r²SCAN+rVV10 relaxation, 4 runs (5 atoms): from 7 s (169 k-points, 4 steps) to 22 s (432 k-points, 7 steps) on 4 vCPUs (Intel Xeon), summing to 51 s.", "r²SCAN+rVV10 relaxation, 2 runs: 8 s (5 atoms, 784 k-points, 6 steps) and 4.4 min (75 atoms, 2×2×2 k-mesh, 7 steps) on 16 vCPUs (Intel Xeon).", "r²SCAN+rVV10 single point with band energies, 2 runs: 5 s (5 atoms, 432 k-points, bands at 267 k-points) and 1.9 min (75 atoms, 1 k-point, bands at 7 k-points) on 16 vCPUs (Intel Xeon).", "r²SCAN+rVV10 single point with band energies (5 atoms, 15 k-points, bands at 10 k-points): 10 s on 4 vCPUs (Intel Xeon).", "The learned potential PET-MAD, relaxations of the shaken end members, with the choice of their supercell (75 atoms): 77 s on 4 vCPUs (Intel Xeon).", "HSE06 single point with band energies, 3 runs (5 atoms, bands at 10 k-points): from 12 s (100 k-points) to 35 s (15 k-points) on 16 vCPUs, summing to 61 s.", "icet and the learned potential PET-MAD, search for a special quasirandom structure, and its relaxation to start DFT from (75 atoms): 31 s on 4 vCPUs (Intel Xeon).", "r²SCAN+rVV10+SOC single point with band energies (5 atoms, 15 k-points, bands at 10 k-points): 22 s on 4 vCPUs (Intel Xeon).", "r²SCAN+rVV10+SOC single point with band energies (75 atoms, 1 k-point, bands at 1 k-point): 2.2 min on 16 vCPUs (Intel Xeon).", "HSE06 single point with unfolded bands (75 atoms, 1 k-point, bands at 3 k-points): 50 min on 32 vCPUs (Intel Xeon).", "Together these used 30 vCPU-hours.", "Of these, the runs added for a random alloy's supercell (methods run: r²SCAN+rVV10, a learned potential, HSE06, r²SCAN+rVV10+SOC) used 30 vCPU-hours.", "A calculation may also rest on runs that weren't added for it.", "Its runs, timed or not, include those on its pure end members."]}}